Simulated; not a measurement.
{"formula": "LaPd2Ga", "space_group": "Pnma", "property": "Bader charges", "method": {"name": "r²SCAN, with Bader's analysis of the density", "program": "our DFT code", "known_error": "In our tests on over 100 crystals, our DFT code's and VASP's mean charges of an element differed by 0.01 e in the median, and by about 0.3 e at most, in perchlorates, where our DFT code's match a calculation with all the electrons."}, "notes": ["A Bader charge is not an oxidation state: in a salt it's usually smaller, and in an alloy it also counts how the atoms share the space.", "Our own script averages the atoms' charges, and gives any maximum of the density on a bond between two like atoms of a non-metal or metalloid to those atoms.", "Electrons between the atoms, as in an electride, count as an atom's unless the density has a maximum there."], "values": {"mean_charges_e": {"La": 1.52, "Pd": -0.82, "Ga": 0.12}, "mean_basin_volumes_Å3": {"La": 21.4, "Pd": 21.3, "Ga": 15.4}}, "structure": {"cell": {"a": 7.686, "b": 7.039, "c": 5.871}, "sites": [["La", "4c", 0.0353, 0.25, 0.1542], ["Pd", "8d", 0.1742, 0.053, 0.5882], ["Ga", "4c", 0.3775, 0.25, 0.8452]], "relaxed_in": "r²SCAN", "starting_structure": "a calculated one from the Materials Project"}, "ground_state": {"method": "r²SCAN", "program": "our DFT code", "energy_above_hull_meV_per_atom": 0, "magnetic_order": "none"}, "notes_on_the_results": {"notes": ["The remaining notes are on the crystal's structure and ground state.", "An estimate puts this formula's other structure higher. It rests on a stored DFT result in ABINIT's r²SCAN, shifted by a fit to the scale of our DFT code's r²SCAN. Only the shift depends on a structure that a learned potential relaxed."]}, "run_times": {"this_property": ["Our DFT code, r²SCAN single point with Bader charges (16 atoms, 300 k-points): 20 s on 16 vCPUs (AMD EPYC)."]}}